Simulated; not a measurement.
{"formula": "Ba4GeN4", "space_group": "P-1", "property": "band gap under pressure", "method": {"name": "r²SCAN, from cells of slightly less and more volume with the shape and atoms relaxed, at 0 K", "program": "dft", "known_error": "In our tests of r²SCAN on nine mostly stiff crystals without moments, the gap's dE/d ln V was on average 1.0 eV from the measured one and its dE/dP 7 meV per GPa, though a soft crystal's error per GPa can be many times that."}, "notes": ["The remaining notes are on the crystal's structure and ground state.", "The gap in r²SCAN is typically 20 to 30% too narrow, by our tests."], "caution": "Some of these results are doubtful; see the notes after them.", "structure": {"cell": {"a": 6.911, "b": 6.92, "c": 9.091, "alpha": 83.85, "beta": 74.11, "gamma": 63.63}, "sites": [["Ba", "2i", 0.0199, 0.2275, 0.0572], ["Ba", "2i", 0.1118, 0.3318, 0.633], ["Ba", "2i", 0.2702, 0.7974, 0.5438], ["Ba", "2i", 0.4233, 0.7399, 0.1312], ["Ge", "2i", 0.3626, 0.2669, 0.2447], ["N", "2i", 0.1441, 0.1651, 0.3477], ["N", "2i", 0.2312, 0.4601, 0.0888], ["N", "2i", 0.3434, 0.9515, 0.835], ["N", "2i", 0.3446, 0.4717, 0.3812]], "relaxed_in": "r²SCAN", "starting_structure": "a calculated one from the Materials Project"}, "values": {"gap_slope_with_pressure_meV_per_GPa": null, "gap_slope_with_log_volume_eV": null, "least_direct_gap_slope_with_log_volume_eV": -1.82, "hydrostatic_bulk_modulus_GPa": 55.2}, "ground_state": {"method": "r²SCAN", "program": "dft", "energy_above_hull_meV_per_atom": 44, "band_gap_eV": 1.5, "magnetic_order": "none"}, "notes_on_the_results": {"notes": ["With 2% less and more volume (steps of 0.02 in ln V), and the shape and atoms relaxed, the pressure changes by +1.15 and −1.05 GPa, which is a bulk modulus of 55.2 GPa. Each 1% of volume changes a by 0.52%, b by 0.43% and c by 0.11%, and the angles too.", "The r²SCAN gap changes by +23 meV when squeezed and by −34 meV when stretched. Those make no single slope, as the bottom of the conduction bands moves to another k-point when stretched. The squeezed side alone gives a dE/d ln V of −1.16 eV and the stretched side −1.69, and neither counts as a result.", "The least direct gap changes by +39 meV when squeezed and by −34 meV when stretched, so its dE/d ln V is −1.82 eV and its dE/dP is 33.1 meV per GPa."]}, "run_times": {"this_property": ["r²SCAN relaxation in a fixed cell, 9 runs (18 atoms, 120 k-points): from 26 s to 49 s (both of those: 5 steps) on 16 vCPUs (AMD EPYC), summing to 5.6 min.", "r²SCAN single point with band energies, 3 runs (18 atoms): from 16 s (32 k-points, bands at 77 k-points) to 17 s (36 k-points, bands at 76 k-points) on 16 vCPUs (AMD EPYC), summing to 49 s.", "Together these used 1.7 vCPU-hours."]}}